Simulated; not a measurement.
{"formula": "CaAl2Si2O7(OH)2·H2O", "space_group": "Cmcm", "property": "the elastic constants, and the bulk, shear and Young's moduli", "method": {"name": "small strains, starting from the crystal as relaxed in rev-vdW-DF2", "program": "VASP 6.6.1", "run_in": "rev-vdW-DF2", "as_run": ["VASP strained the relaxed crystal, in rev-vdW-DF2."], "in_general": "The cell is strained slightly along each independent direction, its atoms are relaxed, and the elastic constants are read from the stresses, in the ground state's own method and magnetic order. The moduli are Hill's means for a dense polycrystal at 0 K. They say how a perfect crystal gives at first, and nothing of when it yields or breaks. Our DFT code, VASP or ABINIT gives the forces and stresses, and our own scripts fit the constants to them. Outside our DFT code they also relax the atoms, and they correct VASP's stress for its cutoff."}, "notes": ["VASP strained the relaxed crystal, in rev-vdW-DF2."], "caution": "Some of these results are doubtful; see the notes after them.", "structure": {"cell": {"a": 5.849, "b": 8.855, "c": 13.191}, "sites": [["Ca", "4c", 0, 0.1644, 0.25], ["Al", "8d", 0.25, 0.25, 0], ["H", "8f", 0, 0.0332, 0.565], ["H", "8f", 0, 0.1644, 0.6875], ["Si", "8f", 0, 0.4827, 0.6328], ["O", "4c", 0, 0.4471, 0.25], ["O", "4c", 0, 0.8965, 0.25], ["O", "8f", 0, 0.1422, 0.5526], ["O", "8f", 0, 0.3603, 0.0642], ["O", "16h", 0.2308, 0.3818, 0.6161]], "relaxed_in": "rev-vdW-DF2", "starting_structure": "a measured one from the Crystallography Open Database"}, "values": {"bulk_modulus_in_GPa": null, "shear_modulus_in_GPa": null, "Young's_modulus_in_GPa": null}, "notes_on_the_results": {"notes": ["Stiffness: a strain of about 1% moves atoms by up to 0.27 Å, too far for the stresses to be taken as linear in it, so there are no reliable elastic constants. The crystal is very soft along that motion, or unstable. Atoms of the site O2 move furthest, one of them roughly along a, under the strain ε₃ = −1%, ε₆ = +1.5% (x along a and y in the plane of a and b).", "A linear fit to the stresses all the same gives, in GPa, C₁₁ = 227, C₁₂ = 59.2, C₁₃ = 62.8, C₂₂ = 222, C₂₃ = 74.7, C₃₃ = 278, C₄₄ = 58.5, C₅₅ = 60.7, C₆₆ = −40.4 (atoms relaxed under strains of about 1%, x along a and y in the plane of a and b). By those the crystal would be mechanically unstable. These numbers may be far off, and don't count as results."]}, "run_times": {"this_calculation": ["The learned potential PET-OMat, finite-difference Hessian to precondition DFT's relaxation, 6 runs (38 atoms): 13 to 15 s each on 4 vCPUs (Intel Xeon), summing to 84 s.", "VASP, rev-vdW-DF2 relaxation in a fixed cell for the elastic constants, 6 runs (38 atoms, 64 k-points): from 9.0 min (4 steps) to 25 min (12 steps) on 32 vCPUs, summing to 90 min.", "Together these used 48 vCPU-hours."]}}